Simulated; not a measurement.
{"formula": "CuSbAsTe", "space_group": "R-3m", "property": "orbital make-up of the electronic states", "method": {"name": "r²SCAN+rVV10, with Löwdin's projections of the states", "program": "our DFT code", "known_error": "In our tests on 61 crystals, our DFT code and VASP agreed within 0.05 eV on a centre and 1 point on a share nine times in ten, but another choice of orbitals often changes a share by 10 to 60% of itself, and typically moves a centre by 0.1 eV, or by 0.3 for an early metal's d and 0.7 for a metal's p."}, "notes": ["Our DFT code projects the states on free atoms' orbitals, made orthogonal by Löwdin's method, and our own script averages over energy, so counts and shares are approximate.", "A shell's centre is the mean energy of the middle 80% of its filled states, over all its element's atoms, and its marks are the means around their 10% and 90% points. Its count includes its share of the bonds, so a formally empty shell has one too.", "Energies are from the Fermi level, and states are counted down to −12 eV, or −17 for Sb 5s, Sb 5p, As 4s, As 4p, Te 5s and Te 5p. A shell may have gaps between its marks, so its centre is a mean and needn't be a level. Weight in a distant band can pull a mark far out, and the centre too.", "Densities of states are of both spins, and are converged to about 5%, except beside narrow peaks and in dips. Those at the Fermi level are averaged over about 0.1 eV, so beside a steep edge they take in its tail.", "The rest of the states lies in shells that aren't named, such as most elements' outer s, or in no orbital, as between the atoms. Most metals' empty p shells aren't projected on, so their neighbours' counts and shares take in part of that weight.", "These states are calculated without spin–orbit coupling, which would split Sb 5p and Te 5p."], "values": {"filled_shells": {"Cu 3d": {"electrons_per_atom": 9.7, "centre_eV": -3.09, "lower_mark_eV": -4.3, "upper_mark_eV": -1.8}, "Sb 5s": {"electrons_per_atom": 1.8, "centre_eV": -9.04, "lower_mark_eV": -12.7, "upper_mark_eV": -3.4}, "Sb 5p": {"electrons_per_atom": 2.9, "centre_eV": -3.41, "lower_mark_eV": null, "upper_mark_eV": -1.3}, "As 4s": {"electrons_per_atom": 1.8, "centre_eV": -10.68, "lower_mark_eV": -13.0, "upper_mark_eV": -5.1}, "As 4p": {"electrons_per_atom": 3.4, "centre_eV": -3.12, "lower_mark_eV": -7.5, "upper_mark_eV": -1.1}, "Te 5s": {"electrons_per_atom": 1.9, "centre_eV": -11.53, "lower_mark_eV": -12.4, "upper_mark_eV": -6.6}, "Te 5p": {"electrons_per_atom": 4.5, "centre_eV": -3.19, "lower_mark_eV": -5.4, "upper_mark_eV": -0.6}}, "states_at_the_fermi_level_per_eV_per_atom": 0.36, "mean_states_per_eV_per_atom_in_ranges_from_the_fermi_level": {"−1.5 to 0 eV": 0.48, "−0.3 to 0 eV": 0.37, "0 to 0.3 eV": 0.39, "0 to 1.5 eV": 0.26}, "shares_at_the_fermi_level_percent": {"Te 5p": 55, "Cu 3d": 20, "As 4p": 10, "Sb 5p": 6, "Sb 5s": 3, "As 4s": 1, "the rest": 4}, "states_at_the_fermi_level_per_eV_per_atom_of_its_element": {"Cu 3d": 0.29, "Sb 5s": 0.046, "Sb 5p": 0.085, "As 4s": 0.011, "As 4p": 0.15, "Te 5s": 0.006, "Te 5p": 0.79}}, "structure": {"cell": {"a": 3.923, "c": 46.64}, "sites": [["Cu", "6c", 0, 0, 0.1815], ["Sb", "6c", 0, 0, 0.3959], ["As", "6c", 0, 0, 0.3019], ["Te", "6c", 0, 0, 0.1262]], "relaxed_in": "r²SCAN+rVV10", "starting_structure": "a calculated one from the Alexandria database"}, "ground_state": {"method": "r²SCAN+rVV10", "program": "our DFT code", "energy_above_hull_meV_per_atom": 29, "magnetic_order": "none"}, "notes_on_the_results": {"notes": ["Part of Sb 5p lies far down, among the s bands, which pull its lower mark down to −9.2 eV, so that isn't given as a value.", "Within 1.5 eV of the Fermi level the density of states, per eV and atom and averaged over about 0.1 eV, is highest (0.76) at the lower end of that range. Within 1.5 eV of the Fermi level it is lowest (0.15) at +0.75 eV."]}, "run_times": {"this_property": ["Our DFT code, r²SCAN+rVV10 single point with density of states (8 atoms, 11×11×11 k-mesh, 19×19×19 k-mesh for the density of states): 61 s on 16 vCPUs (AMD EPYC)."]}}